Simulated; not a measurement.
{"formula": "Tl3U2PuTe6", "space_group": "C2/m", "property": "band gap", "method": {"name": "HSE06, without phonons or spin–orbit coupling", "program": "dft", "known_error": "We have no test on such magnets, and in our tests on four magnetic dioxides of actinides HSE06 missed the measured gap by 0.3 eV on average."}, "notes": ["Whether the gap is direct is judged in the zone of the magnetic cell, which is twice as large as the crystal's primitive cell and folds its bands.", "Spin–orbit coupling, which is left out, may narrow this gap.", "In our tests on 202 insulators with thallium, it took 0.15 eV off the gap in the median, and up to 1.0.", "HSE06 with spin–orbit coupling isn't set up here for magnets.", "The remaining notes are on the crystal's structure and ground state.", "A partly filled 5f shell has several states in r²SCAN, and a calculation can end in one that is up to 0.1 eV per atom above the lowest, with another gap and another ranking of the magnetic orders.", "The ground state's moments on uranium and plutonium are the spins alone, without the orbital moments that spin–orbit coupling brings. The real moments on uranium and plutonium, and their order, may be quite different, or they may vanish.", "r²SCAN+rVV10 can choose the wrong magnetic order, or give one to a crystal that really has none."], "caution": "Some of these results are doubtful; see the notes after them.", "values": {"band_gap_eV": 1.05, "gap_type": "indirect", "least_direct_gap_eV": 1.15, "band_gap_with_spin_orbit_eV": null}, "structure": {"cell": {"a": 7.779, "b": 13.416, "c": 8.552, "beta": 107.43}, "sites": [["Tl", "2a", 0, 0, 0], ["Tl", "4g", 0, 0.3333, 0], ["U", "4h", 0, 0.1668, 0.5], ["Pu", "2d", 0, 0.5, 0.5], ["Te", "4i", 0.2397, 0, 0.721], ["Te", "8j", 0.2414, 0.3332, 0.7218]], "relaxed_in": "r²SCAN+rVV10", "starting_structure": "a calculated one from the Alexandria database"}, "ground_state": {"method": "r²SCAN+rVV10", "program": "dft", "energy_above_hull_meV_per_atom": 0, "band_gap_eV": 0.18, "magnetic_order": "antiferromagnetic"}, "notes_on_the_results": {"notes": ["HSE06's state is the lower of two that were found with the d or f orbitals filled differently, by 6 meV per atom."]}, "run_times": {"this_property": ["HSE06 single point with band energies, 2 runs (24 atoms, 12 k-points, bands at 5 k-points, spin-polarised): 56 min to 2.1 h each on 32 vCPUs (Intel Xeon).", "PBEsol+U single point (24 atoms, 4 k-points, spin-polarised): 5.6 min on 16 vCPUs (Intel Xeon).", "PBEsol+U single point (24 atoms, 4 k-points, spin-polarised): 78 s on 4 vCPUs (Intel Xeon).", "PBEsol+U search for the lowest filling of the orbitals (24 atoms, 4 k-points, spin-polarised, light settings): 8.1 min on 16 vCPUs (Intel Xeon).", "Together these used 102 vCPU-hours."]}}